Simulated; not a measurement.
{"material": "Fd-3m YPt₂(111) on Fm-3m PtSn₂(111)", "family": "joints between two conductors", "design": {"substrate": "PtSn2", "film": "YPt2", "fit": 1}, "method": "One abrupt interface between two stoichiometric slabs in vacuum, at 0 K, with the film strained to the substrate. Indices are on the axes of each space group's standard setting. Each crystal was relaxed beforehand in r²SCAN+rVV10 in VASP. The learned potential PET-MAD ranked its faces and endings, and with D3 chose the arrangement, and but for magnetic metals and some other magnets set the film's thinning and inner displacements and each slab's far face, which DFT holds as they are. r²SCAN+rVV10 in our DFT code (PAW, 480 eV, dipole correction) relaxed up to 6 Å on each side of the interface, and the same atoms of each slab alone, for up to three pairs of endings. The values are those of the pair with the highest work of separation less the cost of its two cuts, which is the potential's less what the bare slabs gain in DFT.", "check_against_measurements": {"summary": "The works were compared with published values for 30 pairs. The 6 pairs of solid elements, whose values rest on estimated surface energies, were 0.27 J/m² off (root mean square), but the 24 of a metal on a carbide, nitride or boride, mostly measured as liquid drops and then raised by 28% (the median by which the solid metals' calculated surface energies exceed their liquids' measured surface tensions), were 1.3 J/m² too high on average, and their differences hardly beat predicting none (1.15 against 1.26 J/m²). The work functions of 41 faces, nearly all of elements, were 0.31 eV off, and 0.11 eV too low on average. Works between other compounds, and the distance, are unchecked. About a fifth of the library was added after this comparison: most of its magnets, ordered alloys and semimetals, every crystal of over 24 atoms, and those with Pr, Nd or a noble gas.", "properties": {"work of separation": {"bar": "missed, with an error in a change of 1.18 J/m², against a bar of 0.45 and 1.44 for predicting no change", "least_change_taken_as_resolved": "1.45 J/m²"}, "contact potential": {"bar": "missed, with an error in a change of 0.41 eV, against a bar of 0.30 and 0.82 for predicting no change", "least_change_taken_as_resolved": "0.45 eV"}}}, "warnings": ["Nothing tests how far the two crystals would react in time, or whether this interface could be grown. Other faces, endings or oxygen contents can give very different values."], "caution": "Some of these results are doubtful; see the notes after them.", "substrate": {"formula": "PtSn2", "space_group": "Fm-3m", "lattice_lengths_A": [6.455, 6.455, 6.455], "face": "(111)", "cells_in_the_ending": 1, "outer_planes_before_relaxing": "Sn, Pt at 0.9 Å, Sn at 1.9 Å", "on_the_relaxed_bare_face": "each element's outermost atom lies at a depth of 0.0 Å for Sn and 1.1 Å for Pt", "bare_work_function_eV": 4.32}, "film": {"formula": "YPt2", "space_group": "Fd-3m", "lattice_lengths_A": [7.633, 7.633, 7.633], "face": "(111)", "cells_in_the_ending": 1, "outer_planes_before_relaxing": "Y, Pt at 0.6 Å, Y at 1.1 Å, Pt₃ at 2.8 Å", "on_the_relaxed_bare_face": "each element's outermost atom lies at a depth of 0.0 Å for Y and 0.5 Å for Pt", "note": "The lattice lengths are the unstrained crystal's, and the bare levels the strained film's.", "bare_work_function_eV": 3.74}, "fit": "3 cells of YPt₂(111) on 4 of PtSn₂(111), with [11-2] along [10-1], in 72.2 Å² and 102 atoms; the film is strained by −2.4% and −2.4% in the plane and +1.9% along its normal", "values": {"work_of_separation_J_per_m2": 2.24, "shortest_distance_across_A": 2.6, "contact_potential_eV": -0.58}, "standard_errors": {}, "definitions": {"work_of_separation_J_per_m2": "The energy to part the interface into two relaxed slabs, with the film still strained.", "shortest_distance_across_A": "The shortest distance between an atom of the substrate and one of the film.", "contact_potential_eV": "The film's work function less the substrate's, on the bare faces that join."}, "search": ["the learned potential PET-MAD, with D3's dispersion, relaxed 30 placings of 3 pairs of endings, and has a work of separation of 2.34 J/m² for this one", "PtSn₂ ends, before relaxing and in one cell of its face, in Sn, Pt at 0.9 Å, Sn at 1.9 Å", "YPt₂ ends, before relaxing and in one cell of its face, in Y, Pt at 0.6 Å, Y at 1.1 Å, Pt₃ at 2.8 Å"], "other_endings": ["in the same DFT with YPt₂ ending in Y, Pt₃ at 1.7 Å, which ranks 0.22 J/m² behind: contact potential −1.70 eV and work of separation 1.97 J/m², with a bare work function of 2.62 eV for YPt₂ and Pt–Sn nearest across (its joined cell's furthest atom, of Sn, moved 1.54 Å; less sure, for a rearranged joined cell)", "in the same DFT with YPt₂ ending in Pt₃, Y at 1.7 Å, Pt at 2.2 Å, Y at 2.8 Å, which ranks 0.24 J/m² behind: contact potential +0.66 eV and work of separation 1.97 J/m², with a bare work function of 4.98 eV for YPt₂ and Pt–Sn nearest across (its joined cell's furthest atom, of Y, moved 0.40 Å)"], "bonding": "shortest distance across 2.60 Å (Pt–Sn, the film's atom first); contacts within 1.17 times their covalent radii and 0.7 Å of both atoms' shortest: Pt–Sn 5.5 per nm² at 2.60–2.76 Å, Y–Pt 5.5 per nm² at 2.87–3.54 Å, Y–Sn 11.1 per nm² at 2.89–3.31 Å", "structure": {"cell_A": [[9.129, 0.0, 0.0], [-4.564, 7.906, 0.0], [0.0, 0.0, 40.32]], "symbols": "Sn Pt Sn Sn Pt Sn Sn Pt Sn Sn Pt Sn Sn Pt Sn Sn Pt Sn Sn Pt Sn Sn Pt Sn Sn Pt Sn Sn Pt Sn Sn Pt Sn Sn Pt Sn Sn Pt Sn Sn Pt Sn Sn Pt Sn Sn Pt Sn Pt Pt Pt Y Pt Y Pt Pt Pt Y Pt Y Pt Pt Pt Y Pt Y Pt Pt Pt Y Pt Y Pt Pt Pt Y Pt Y Pt Pt Pt Y Pt Y Pt Pt Pt Y Pt Y Pt Pt Pt Y Pt Y Pt Pt Pt Y Pt Y", "substrate_atoms": 48, "positions_from_the_learned_potential_A": [[-0.0, 2.62, 6.85], [4.56, 7.9, 7.95], [2.28, 1.31, 8.73], [4.56, 7.9, 10.65], [2.28, 1.32, 11.57], [0.0, 2.64, 12.5], [2.28, 1.32, 14.37], [-0.0, 2.65, 15.26], [9.1, 0.02, 16.22], [0.05, 2.69, 17.98], [9.07, 0.08, 19.06], [2.26, 1.26, 20.01], [-2.28, 6.58, 6.85], [6.85, 3.94, 7.95], [0.0, 5.26, 8.73], [6.85, 3.95, 10.65], [0.0, 5.27, 11.57], [-2.28, 6.59, 12.5], [0.0, 5.27, 14.37], [-2.3, 6.6, 15.28], [6.83, 3.97, 16.23], [-2.4, 6.66, 18.05], [-2.3, 4.16, 19.02], [0.13, 5.06, 20.06], [4.56, 2.62, 6.85], [0.0, 7.9, 7.95], [6.85, 1.31, 8.73], [-0.0, 7.9, 10.65], [6.85, 1.32, 11.57], [4.56, 2.64, 12.5], [6.85, 1.32, 14.37], [4.59, 2.6, 15.32], [-0.04, 7.9, 16.28], [4.71, 2.49, 18.25], [-0.15, 7.76, 19.11], [7.7, 2.11, 20.47], [2.28, 6.58, 6.85], [2.28, 3.94, 7.95], [4.57, 5.26, 8.73], [2.28, 3.95, 10.65], [4.56, 5.27, 11.57], [2.28, 6.59, 12.5], [4.56, 5.27, 14.37], [2.27, 6.59, 15.29], [2.36, 3.94, 16.18], [2.25, 6.64, 18.02], [2.35, 3.88, 18.91], [4.45, 5.25, 19.92], [0.06, 2.12, 33.47], [6.93, 3.42, 33.47], [0.06, 4.72, 33.47], [2.35, 3.42, 32.28], [0.82, 0.78, 31.3], [-0.7, 3.41, 30.82], [-2.98, 7.37, 29.11], [8.44, 0.78, 29.11], [1.59, 2.1, 29.11], [-0.7, 3.41, 27.46], [2.38, 3.33, 26.88], [0.8, 0.79, 26.29], [-1.59, 4.82, 24.6], [0.73, 3.47, 24.77], [7.59, 2.18, 24.67], [0.48, 0.89, 22.92], [-0.57, 3.68, 22.38], [2.33, 3.62, 21.99], [4.62, 4.75, 33.47], [2.37, 6.05, 33.47], [4.62, 7.35, 33.47], [-2.22, 6.05, 32.28], [5.39, 3.41, 31.3], [3.87, 6.05, 30.82], [6.15, 2.1, 29.11], [3.87, 3.41, 29.11], [6.15, 4.73, 29.11], [3.87, 6.05, 27.46], [-2.18, 6.07, 26.9], [5.34, 3.45, 26.2], [3.02, 7.46, 24.49], [5.27, 6.13, 24.81], [3.0, 4.84, 24.77], [5.62, 2.93, 22.75], [4.03, 5.84, 22.46], [-2.27, 6.13, 21.78], [0.06, 7.39, 33.47], [2.37, 0.78, 33.47], [4.62, 2.08, 33.47], [6.91, 0.78, 32.28], [0.82, 6.05, 31.3], [3.87, 0.78, 30.82], [1.59, 4.73, 29.11], [-0.69, 6.05, 29.11], [1.59, 7.37, 29.11], [3.87, 0.78, 27.46], [6.92, 0.76, 26.87], [0.82, 6.04, 26.5], [3.04, 2.2, 24.41], [5.27, 0.83, 24.73], [-1.63, 7.49, 24.6], [0.65, 6.15, 23.41], [3.84, 0.65, 22.15], [2.08, 7.4, 20.99]], "relaxed_positions_A": [[-0.0, 2.62, 6.85], [4.56, 7.9, 7.95], [2.28, 1.31, 8.73], [4.56, 7.9, 10.65], [2.28, 1.32, 11.57], [0.0, 2.64, 12.5], [2.28, 1.32, 14.37], [-0.01, 2.66, 15.26], [9.09, 0.02, 16.23], [0.06, 2.68, 18.01], [9.07, 0.09, 19.05], [2.29, 1.23, 20.04], [-2.28, 6.58, 6.85], [6.85, 3.94, 7.95], [0.0, 5.26, 8.73], [6.85, 3.95, 10.65], [0.0, 5.27, 11.57], [-2.28, 6.59, 12.5], [0.0, 5.27, 14.37], [-2.31, 6.59, 15.26], [6.8, 3.97, 16.25], [-2.42, 6.66, 18.07], [-2.35, 4.18, 18.99], [0.09, 5.04, 20.09], [4.56, 2.62, 6.85], [0.0, 7.9, 7.95], [6.85, 1.31, 8.73], [-0.0, 7.9, 10.65], [6.85, 1.32, 11.57], [4.56, 2.64, 12.5], [6.85, 1.32, 14.37], [4.59, 2.62, 15.28], [-0.05, 7.9, 16.27], [4.71, 2.49, 18.28], [-0.15, 7.74, 19.04], [7.67, 2.19, 20.51], [2.28, 6.58, 6.85], [2.28, 3.94, 7.95], [4.57, 5.26, 8.73], [2.28, 3.95, 10.65], [4.56, 5.27, 11.57], [2.28, 6.59, 12.5], [4.56, 5.27, 14.37], [2.27, 6.59, 15.27], [2.35, 3.93, 16.22], [2.27, 6.6, 18.0], [2.36, 3.86, 18.93], [4.44, 5.26, 20.0], [0.06, 2.15, 33.51], [6.94, 3.45, 33.51], [0.06, 4.75, 33.52], [2.35, 3.45, 32.33], [0.83, 0.81, 31.34], [-0.69, 3.44, 30.86], [-2.97, 7.4, 29.16], [8.44, 0.81, 29.15], [1.59, 2.13, 29.16], [-0.69, 3.45, 27.5], [2.39, 3.33, 26.92], [0.84, 0.8, 26.31], [-1.49, 4.83, 24.69], [0.79, 3.46, 24.78], [7.63, 2.19, 24.74], [0.43, 0.89, 22.96], [-0.56, 3.71, 22.41], [2.34, 3.6, 22.04], [4.63, 4.79, 33.51], [2.37, 6.08, 33.51], [4.62, 7.39, 33.52], [-2.21, 6.08, 32.33], [5.39, 3.44, 31.34], [3.87, 6.08, 30.86], [6.16, 2.13, 29.16], [3.88, 3.45, 29.15], [6.16, 4.76, 29.16], [3.87, 6.08, 27.5], [-2.21, 6.11, 26.94], [5.37, 3.49, 26.27], [3.09, 7.45, 24.69], [5.35, 6.1, 24.7], [3.07, 4.82, 24.81], [5.62, 2.99, 22.88], [3.88, 5.95, 22.48], [-2.28, 6.16, 21.93], [0.06, 7.42, 33.51], [2.37, 0.81, 33.51], [4.62, 2.12, 33.52], [6.92, 0.81, 32.33], [0.83, 6.08, 31.34], [3.87, 0.81, 30.86], [1.59, 4.76, 29.16], [-0.69, 6.08, 29.15], [1.59, 7.4, 29.16], [3.87, 0.81, 27.5], [6.92, 0.8, 26.94], [0.82, 6.07, 26.52], [3.1, 2.2, 24.44], [5.32, 0.83, 24.79], [-1.57, 7.5, 24.61], [0.75, 6.18, 23.44], [3.89, 0.68, 22.16], [2.01, 7.45, 20.91]], "largest_force_eV_per_A": 0.053}, "notes_on_the_results": {"warnings": ["The joined cell has rearranged, moving an atom of Sn in PtSn₂ by 1.3 Å and an atom of Y in YPt₂ by 1.6 Å, and another search could end elsewhere."]}, "run_times": ["structure search with the learned potential PET-MAD and D3 (102 atoms): 156 s on 16 vCPUs (Intel Xeon).", "r²SCAN+rVV10 relaxation of a slab in our DFT code, 7 runs (48 to 102 atoms): 45 to 334 s each on 16 vCPUs (AMD EPYC).", "r²SCAN+rVV10 single point of a slab in our DFT code, 7 runs (48 to 102 atoms): 46 to 261 s each on 16 vCPUs (AMD EPYC, Intel Xeon)."]}